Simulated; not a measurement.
{"formula": "C13H15O4P", "space_group": "P2_1", "property": "relaxed structure and formation energy", "method": {"name": "r²SCAN+rVV10", "program": "dft", "known_error": "On molecular and organic crystals with hydrogen in our tests, none with a Hubbard U, it put 14 formation energies 0.1 eV per atom below their measured enthalpies, and made volumes 5% too small, on average. Its competing phases and elements may have used any of our builds. Put on one zero, their energies agreed within 0.13 meV per atom in nine of ten, but about one magnetic run in fifty ended in another state."}, "notes": ["The hull is built from a list of measured and predicted phases of these elements, in the same method. Most of those were relaxed by a learned potential and then loosely by DFT, which in a few left the potential's cell as it was.", "The formation energy leaves out zero-point energy, which matters with so much hydrogen.", "The cohesive energy is relative to free atoms, and not to free molecules.", "An organic compound can lie far above the hull and still keep, since its bonds change only over high barriers.", "The groups are judged by their atoms' distances, and leave out bonds to metals.", "A label such as C1 counts that element's sites, in the structure's order.", "The formation energy is relative to graphite, H₂ molecules, black P (measured enthalpies usually start from red P or else from white P, which lies higher) and O₂ molecules.", "Our list of phases has no other structure of this formula, so none was compared.", "In a crystal of molecules, the gap in r²SCAN+rVV10 was typically 35 to 45% narrower than by G₀W₀ in our tests."], "values": {"formation_energy_eV_per_atom": -0.383, "energy_above_hull_meV_per_atom": 132, "cohesive_energy_eV_per_atom": 4.93, "band_gap_eV": 3.12, "gap_is_direct": false, "least_direct_gap_eV": 3.16, "density_g_per_cm3": 1.49, "volume_Å3_per_atom": 8.97, "magnetic_order": "none", "covalent_groups_of_non_metals_per_formula_unit": {"C13H15O4P": 1}, "dimensions_of_bonding": 0, "is_polar": true, "nearest_neighbours_Å": {"H–O": 0.99, "C–H": 1.08, "C–C": 1.37, "C–O": 1.37, "P–O": 1.49}, "neighbours": {"C1": "1 H at 1.09 Å, 2 C at 1.51 and 1.54 Å (C–C–C 114°) and 1 P at 1.81 Å", "C2, C4, C6, C9, C10 and C12": "1 H at 1.08 to 1.09 Å and 2 C at 1.37 to 1.42 Å (C–C–C 119 to 121°)", "C3, C7 and C8": "3 C at 1.38 to 1.51 Å", "C5": "3 H at 1.09 Å and 1 C at 1.54 Å", "C11": "1 O at 1.37 Å and 2 C at 1.37 and 1.41 Å", "C13": "3 H at 1.09 Å and 1 O at 1.43 Å", "H1, H2, H4, H5, H6, H7, H8, H9, H10, H12, H13, H14 and H15": "1 C at 1.08 to 1.09 Å", "H3": "1 O at 1.03 Å, facing 1 O at 1.46 Å (O–H···O 177°)", "H11": "1 O at 0.99 Å, facing 1 O at 1.63 Å (O–H···O 176°)", "P": "3 O (1 at 1.49, 1 at 1.56 and 1 at 1.57 Å) and 1 C at 1.81 Å", "O1": "1 H at 1.46 Å (bonded to another atom) and 1 P at 1.49 Å", "O2 and O3": "1 H at 0.99 to 1.03 Å and 1 P at 1.56 to 1.57 Å", "O4": "2 C at 1.37 and 1.43 Å (118° apart)"}, "lowest_mixture_of_other_formulas": [{"formula": "CH4", "space_group": "I-43m", "share_of_atoms": 0.455, "formation_energy_eV_per_atom": -0.258, "structure_is_from": "the Materials Project"}, {"formula": "C", "share_of_atoms": 0.303}, {"formula": "H3PO4", "space_group": "P2_1/c", "share_of_atoms": 0.242, "formation_energy_eV_per_atom": -1.641, "structure_is_from": "the Materials Project"}], "energy_above_that_mixture_meV_per_atom": 132}, "structure": {"cell": {"a": 7.974, "b": 6.075, "c": 12.285, "beta": 95.54}, "sites": [["C", "2a", 0.0295, 0, 0.1841], ["C", "2a", 0.0698, 0.2081, 0.3642], ["C", "2a", 0.0998, 0.0184, 0.3022], ["C", "2a", 0.132, 0.2255, 0.4721], ["C", "2a", 0.1534, 0.5799, 0.8383], ["C", "2a", 0.1942, 0.8493, 0.3519], ["C", "2a", 0.2306, 0.0557, 0.524], ["C", "2a", 0.2618, 0.8637, 0.4622], ["C", "2a", 0.2992, 0.0729, 0.6344], ["C", "2a", 0.3614, 0.6937, 0.514], ["C", "2a", 0.3968, 0.9046, 0.6806], ["C", "2a", 0.4275, 0.7131, 0.6205], ["C", "2a", 0.4585, 0.1024, 0.849], ["H", "2a", -0.0051, 0.3416, 0.3266], ["H", "2a", 0.036, 0.8277, 0.1589], ["H", "2a", 0.0454, 0.4766, 0.0771], ["H", "2a", 0.1059, 0.3714, 0.5185], ["H", "2a", 0.1633, 0.758, 0.8302], ["H", "2a", 0.2049, 0.5352, 0.9208], ["H", "2a", 0.2314, 0.5054, 0.7801], ["H", "2a", 0.2172, 0.7008, 0.306], ["H", "2a", 0.2742, 0.2204, 0.6796], ["H", "2a", 0.3277, 0.1303, 0.8644], ["H", "2a", 0.4138, 0.2041, 0.1613], ["H", "2a", 0.3862, 0.547, 0.468], ["H", "2a", 0.4657, 0.5726, 0.074], ["H", "2a", 0.5071, 0.5849, 0.6592], ["H", "2a", 0.5097, 0.2427, 0.8078], ["P", "2a", 0.1558, 0.1466, 0.0928], ["O", "2a", 0.1018, 0.0892, 0.9763], ["O", "2a", 0.1472, 0.398, 0.1186], ["O", "2a", 0.3458, 0.0847, 0.1235], ["O", "2a", 0.472, 0.9067, 0.7853]], "relaxed_in": "r²SCAN+rVV10", "before_relaxation": {"source": "a measured one from the Crystallography Open Database", "space_group": "P2_1", "cell": {"a": 8.219, "b": 6.218, "c": 12.321, "beta": 96.64}, "sites": [["C", "2a", 0.03, 0, 0.1854], ["C", "2a", 0.0726, 0.1998, 0.3672], ["C", "2a", 0.1009, 0.0168, 0.3045], ["C", "2a", 0.1346, 0.2153, 0.4745], ["C", "2a", 0.1495, 0.5708, 0.8354], ["C", "2a", 0.194, 0.8541, 0.3534], ["C", "2a", 0.2327, 0.0504, 0.5253], ["C", "2a", 0.2625, 0.8662, 0.4636], ["C", "2a", 0.3029, 0.0648, 0.6361], ["C", "2a", 0.3625, 0.7007, 0.5145], ["C", "2a", 0.3991, 0.9033, 0.6808], ["C", "2a", 0.429, 0.7182, 0.6196], ["C", "2a", 0.4603, 0.0868, 0.8528], ["H", "2a", 0.0104, 0.3124, 0.3347], ["H", "2a", 0.0341, 0.848, 0.1649], ["H", "2a", 0.055, 0.4538, 0.082], ["H", "2a", 0.1117, 0.3362, 0.5145], ["H", "2a", 0.1561, 0.7242, 0.8281], ["H", "2a", 0.1938, 0.5297, 0.908], ["H", "2a", 0.2111, 0.5031, 0.7833], ["H", "2a", 0.2126, 0.732, 0.313], ["H", "2a", 0.283, 0.1846, 0.6777], ["H", "2a", 0.3473, 0.1066, 0.8634], ["H", "2a", 0.382, 0.1778, 0.1614], ["H", "2a", 0.3827, 0.5782, 0.4749], ["H", "2a", 0.4758, 0.5667, 0.0777], ["H", "2a", 0.4945, 0.6083, 0.6518], ["H", "2a", 0.4989, 0.2115, 0.8176], ["P", "2a", 0.1472, 0.1473, 0.0957], ["O", "2a", 0.0943, 0.0917, 0.9803], ["O", "2a", 0.1358, 0.3895, 0.1216], ["O", "2a", 0.3304, 0.0883, 0.1275], ["O", "2a", 0.4757, 0.9022, 0.7861]]}}, "measured": ["Measured at an unlisted temperature: a = 8.219 Å, b = 6.218 Å, c = 12.321 Å and β = 96.64° (Journal of the American Chemical Society, 2012; COD 4118447). The relaxed volume is 5.3% smaller. In the measured cell, the relaxed fractional coordinates put every atom but H within 0.15 Å of its measured place, and every H within 0.30 Å. A measured place of H is often rough, above all where it was found with X-rays, which hardly see H and put it too near the atom that it is bonded to."], "notes_on_the_results": {"notes": ["DFT reaches this structure both by itself and after a learned potential has taken the relaxation's first steps. No distortion of lower symmetry was looked for, except any that an order of spins or orbitals brings, so the crystal may be unstable against one.", "Its volume ends 5% smaller than in the measured structure from which it began. The calculation leaves out thermal and zero-point expansion.", "The strongest bonds, judged by their lengths, form separate C₁₃H₁₅PO₄ groups, and the shortest contact between those is H–O at 1.46 Å. Between atoms other than H it is O–O at 2.49 Å.", "No moments survive from a start with parallel spins.", "The band gap is indirect, from the zone-boundary point k = (0.5, 0, −0.5) to the zone-boundary point k = (0, 0, 0.5). The least direct gap lies at a point near k = (0.17, 0, −0.45). Here k is in the reciprocal axes of the conventional cell."]}, "run_times": {"relaxation_and_ground_state": ["The learned potential PET-MAD, first guess at the structure, which DFT may not use (66 atoms): 51 s on 4 vCPUs (AMD EPYC).", "r²SCAN+rVV10 single point, 2 runs (66 atoms, 18 k-points, spin-polarised): 18 to 21 s each on 16 vCPUs (AMD EPYC).", "r²SCAN+rVV10 relaxation, 4 runs (66 atoms): from 24 s (12 k-points, 7 steps) to 62 s (18 k-points, 14 steps) on 16 vCPUs, summing to 2.4 min.", "r²SCAN+rVV10 single point with band energies, 3 runs (66 atoms, 18 k-points): from 27 s (bands at 37 k-points) to 44 s (bands at 11 k-points) on 16 vCPUs, summing to 1.9 min.", "Together these used 83 vCPU-minutes."]}}